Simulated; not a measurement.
{"formula": "NaV2O5", "space_group": "Pmmn", "property": "magnetic ordering temperature, exchange couplings and magnons", "method": {"name": "r²SCAN+U (U = 1 eV on V) fit to collinear orders' energies, with a classical Monte Carlo", "program": "The DFT code and UppASD 6.0.2", "known_error": "On oxides and fluorides with a U it was mostly too low, and came within a quarter of the measured ordering temperature for 7 of 9 in our first test but only 1 of 11 in a second, where it gave 0.1 to 2 times the measured one, and it was far too high for a ferromagnetic iodide."}, "notes": ["Those differ slightly, which adds to the error of any difference between the runs, and can by itself fail a check.", "These values belong to the calculated collinear order, which may well not be the real one, and another order would have others.", "The couplings are from the energies of collinear orders, with the relaxed crystal held. 19 runs were made, in cells of up to 32 atoms. The k-meshes have 48 to 100 points.", "The Curie–Weiss temperature is much rougher than an ordering temperature, and can have the wrong sign where couplings compete.", "A coupling's neighbours are the number of such pairs that an atom of its first site has, on average.", "With the same couplings, quantum spins S would have mean-field and Curie–Weiss temperatures (S + 1)/S times as large as these classical ones.", "With a U the couplings and magnons may still be too strong. Classical spins order too low, which can hide that in the temperature.", "The remaining notes are on the crystal's structure and ground state.", "r²SCAN+U can choose the wrong magnetic order, or give one to a crystal that really has none.", "A U can give moments to a compound with one d electron that really has none, as it does the metal SrVO₃, and VO₂, whose ions really pair."], "caution": "Some of these results are doubtful; see the notes after them.", "structure": {"origin_choice": 2, "cell": {"a": 3.591, "b": 11.263, "c": 4.814}, "sites": [["Na", "2a", 0.25, 0.25, 0.1385], ["V", "4e", 0.25, 0.5989, 0.3915], ["O", "2b", 0.25, 0.75, 0.519], ["O", "4e", 0.25, 0.0721, 0.4863], ["O", "4e", 0.25, 0.6162, 0.0596]], "relaxed_in": "r²SCAN+U (U = 1 eV on V)", "starting_structure": "a measured one from the Crystallography Open Database"}, "values": {"neel_temperature_K": 13, "mean_field_temperature_K": 492, "curie_weiss_temperature_K": 427, "model_keeps_the_order": null, "magnon_bandwidth_meV": null, "mean_spins_with_what_they_induce_μB": {"V": 0.5}, "chief_couplings": [{"pair": "V–V", "distance_Å": 3.05, "neighbours": 2, "spins": "half opposed", "J_meV": 2.0}, {"pair": "V–V", "distance_Å": 3.4, "neighbours": 1, "spins": "parallel", "J_meV": 115.6}, {"pair": "V–V", "distance_Å": 3.59, "neighbours": 2, "spins": "opposed", "J_meV": -1.9}, {"pair": "V–V", "distance_Å": 4.95, "neighbours": 2, "spins": "opposed", "J_meV": -3.7}, {"pair": "V–V", "distance_Å": 6.0, "neighbours": 4, "spins": "half opposed", "J_meV": 0.5}]}, "ground_state": {"method": "r²SCAN+U", "program": "dft", "energy_above_hull_meV_per_atom": 0, "magnetic_order": "antiferromagnetic"}, "notes_on_the_results": {"notes": ["They are fitted to E = −Σ J e·e over pairs of unit vectors, so a positive J favours parallel spins. There are 11 couplings, out to 7.0 Å, which take in those of longer bonds. Of the couplings, 6 are too small to tell from none, and taken as none. The fit has no separate term for 3 bonds within that reach, the shortest at 5.92 Å, so their couplings are either missing or taken in by others. The fit misses the energies by 0.26 meV per spin, where those energies span 120 meV per spin.", "All of one atom's couplings add up to: V +127 meV. In such a sum each counts as positive where it favours this order. In the model, parallel spins lie 8.1 meV per spin above this order, with the structure held.", "Cooled in UppASD, the model ends in a spiral or canted state, 0.18 meV per spin below this order. That gain is 0.3% of the cooled state's energy. In that state the V–V pairs at 3.05 Å that are opposed in this order have a mean cosine of +0.18, and the V–V pairs at 3.05 Å that are parallel in this order have a mean cosine of +0.17. The gain is under twice what the fit misses its own energies by, so it doesn't show which state is really lower.", "In a classical Monte Carlo (UppASD) the cooled state orders at 13 K, against 492 K in mean field. That state isn't the collinear order that was calculated, but is nearly level with it and has no net moment either, so its temperatures are taken for the crystal's. In one direction its order has next to no stiffness, since its layers or chains are hardly coupled or since couplings cancel, and a lone layer or chain of such spins never quite orders. So the Monte Carlo's figure is only an estimate: the temperature at which the order spreads across the finite sample that was simulated, or across one of its layers. Whether and where the real crystal orders would depend on its anisotropy and on quantum fluctuations, which are left out.", "The remaining notes are on the crystal's structure and ground state.", "The ground state's band gap isn't given, since it didn't pass our checks."]}, "run_times": {"this_property": ["r²SCAN+U single point, 12 runs (spin-polarised): from 8 s to 16 s (both of those: 32 atoms, 48 k-points) on 16 vCPUs (AMD EPYC), summing to 2.4 min.", "r²SCAN+U single point, 3 runs (16 atoms, 100 k-points, spin-polarised): 18 to 32 s each on 4 vCPUs (AMD EPYC), summing to 78 s.", "r²SCAN+U single point, 4 runs (32 atoms, 48 k-points, spin-polarised): 26 to 47 s each on 16 vCPUs (AMD EPYC), summing to 2.5 min.", "UppASD, classical Heisenberg Monte Carlo temperature scan with the model's ground state, 2 runs (8 spins and 44 couplings per cell, supercells of some thousands of spins): 4.4 to 20 min each on 16 vCPUs (AMD EPYC).", "Together these used 8.0 vCPU-hours."]}}